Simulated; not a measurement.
{"formula": "Ba4PdSi3", "space_group": "Pmm2", "property": "plasma frequency and Fermi velocity", "method": {"name": "r²SCAN", "program": "The DFT code and BoltzTraP2 26.3.1", "known_error": "In our tests on 28 metals, its plasma frequencies missed the measured ones by 13% in the median and were mostly too high, most of all in the magnets Fe and FeSn, at 1.7 and 2.6 times the measured."}, "notes": ["BoltzTraP2 interpolated the bands from 2418 irreducible k-points. The sums over the Fermi surface are at 300 K, without spin–orbit coupling. The plasma frequency is Drude's, unscreened. All electrons are taken to have one mean free path λ, which isn't calculated. Correlations that make electrons heavier are left out."], "structure": {"cell": {"a": 4.311, "b": 5.056, "c": 11.732}, "sites": [["Ba", "1a", 0, 0, 0], ["Ba", "1b", 0, 0.5, 0.498], ["Ba", "1c", 0.5, 0, 0.7159], ["Ba", "1d", 0.5, 0.5, 0.2156], ["Pd", "1a", 0, 0, 0.3096], ["Si", "1b", 0, 0.5, 0.8002], ["Si", "1c", 0.5, 0, 0.4013], ["Si", "1d", 0.5, 0.5, 0.9158]], "relaxed_in": "r²SCAN", "starting_structure": "a calculated one from the Alexandria database"}, "values": {"plasma_frequency_eV": 2.11, "rms_fermi_velocity_1e5_m_per_s": 3.38, "resistivity_times_mean_free_path_1e-16_ohm_m2": 43.8, "lowest_plasma_frequency_eV": 0.69, "highest_plasma_frequency_eV": 3.29, "resistivity_times_mean_free_path_along_best_axis_1e-16_ohm_m2": 19.4, "resistivity_times_mean_free_path_along_worst_axis_1e-16_ohm_m2": 253}, "ground_state": {"method": "r²SCAN", "program": "dft", "energy_above_hull_meV_per_atom": 77, "magnetic_order": "none"}, "notes_on_the_results": {"notes": ["The plasma frequency is 3.29 eV along a, 1.42 along b and 0.69 along c, with a root mean square of 2.11. On their own k-mesh, these sums have 0.48 states per eV and atom at the Fermi level.", "The resistivity times λ is 19.4 × 10⁻¹⁶ Ω m² along a, 76.4 along b and 253 along c, with a harmonic mean of 43.8."]}, "run_times": {"this_property": ["r²SCAN single point with band energies (8 atoms, 168 k-points, bands at 64 k-points): 28 s on 4 vCPUs (AMD EPYC).", "r²SCAN single point with band energies, 9 runs (8 atoms, 168 k-points): from 13 s (bands at 150 k-points) to 39 s (bands at 1,209 k-points) on 16 vCPUs (AMD EPYC), summing to 3.5 min.", "BoltzTraP2, band interpolation and Boltzmann transport, 5 runs (8 atoms, 5 bands): from 3 s (64 irreducible k-points) to 30 s (2,418 irreducible k-points) on 4 vCPUs (Intel Xeon), summing to 44 s.", "Together these used 61 vCPU-minutes."]}}